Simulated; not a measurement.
{"formula": "SrTiO3", "space_group": "Pm-3m", "property": "a dopant's or impurity's charge states, levels and formation energy", "of": {"defect": "C on Sr's site"}, "series": ["Guests on Sr's site in SrTiO3 (Pm-3m)", "C on Sr's site in different crystals"], "results": {"r²SCAN": {"method": {"name": "r²SCAN supercell at one k-point, searched from several starting structures in PBEsol, corrected for its size, and set against HSE06's band edges, with the energies of the states that are stable or nearly so from a larger supercell of 130 atoms", "program": "VASP 6.6.1 for the supercells and the alignment of the band edges, and our DFT code for the host's permittivities, gap in HSE06 and competing phases, with our own scripts for the search, the relaxations and the size correction", "known_error": "As it's run here, against 16 measured levels of s and p elements on a site (12 in Si or Ge), this method was 0.09 eV off on average, or 7% of the gap (34% at worst), where guessing mid-gap is 31% off. That passed our mark. It gave no value for 2 more. The tests of the method as it's run here weren't blind: the calculation, and our rules for which values count, were refined after results on those cases had been seen, though nothing was fitted to them. Formation energies were checked only for 8 interstitial 3d metals in Si, and were 0.43 eV (16%) from measured ones on average, and mostly too low.", "formation_energies": "They are VASP's, all lowered by 0.30 eV, which is our DFT code's difference from it on single points at a charge of +2, each with its own elements. That is because VASP's PAW files here are lighter. At a charge of 0 the shifted energy still lies about 0.19 eV below our DFT code's. The codes' difference can change with the guest's valence and bonds, so at another charge most of that shift may not apply."}, "values": {"host_band_gap_in_HSE06_eV": 3.33, "stable_charges": [2, 0], "further_charges_may_be_stable": true, "transition_levels": [{"charges": "+2/0", "above_valence_band_eV": 3.21, "below_conduction_band_eV": 0.12}], "formation_energy_with_fermi_level_at_valence_band_top_eV": {"+2": -2.37, "0": 4.05}, "formation_energy_with_fermi_level_in_mid_gap_eV": 0.96, "growth_for_these_energies": {"favours_the_defect": "most", "chemical_potentials_from_elements_at_0_K_eV": {"C": 0.0, "Sr": -4.75}, "in_equilibrium_with": ["elemental C", "solid SrCO₃ from the Materials Project", "solid TiO₂ from the Materials Project"]}}, "bader_charges": {"method": "Bader's partition of r²SCAN's density in our DFT code, on VASP's structures and spins, in units of e. They are usually much smaller than formal charges.", "by_the_cell's_charge": {"+2": {"guest": 2.31, "atom_that_it_replaces": 1.63, "nearest_neighbours": [{"element": "O", "count": 3, "mean_charge": -1.29, "in_the_perfect_crystal": -1.32}]}, "0": {"guest": 1.15, "atom_that_it_replaces": 1.63, "nearest_neighbours": [{"element": "O", "count": 2, "mean_charge": -1.33, "in_the_perfect_crystal": -1.32}]}}}, "second_code": {"method": "Our DFT code repeated the stable states in r²SCAN as single points on VASP's structures and spins, with its own PAW files and its own energies of the elements. It then searched each for a lower electronic state, with the spin free and the atoms held. The structures, the band edges, any change in a larger supercell and any hydrogen-like estimate are taken from the first calculation, so those aren't checked.", "levels_above_valence_band": {"(+2/0)": {"VASP_eV": 3.21, "dft_eV": 3.31, "difference_as_percent_of_the_gap": 2.9}}, "formation_energy_from_the_elements_in_mid_gap": {"VASP_eV": 6.01, "dft_eV": 5.71, "difference_as_percent": -5.1}, "search_by_charge": {"+2": "It found no state more than 0.05 eV lower.", "0": "It found no state more than 0.05 eV lower."}}}, "HSE06": {"method": {"name": "HSE06 supercell at one k-point, with the atoms relaxed from where r²SCAN left them after a search in PBEsol, and corrected for its size, with r²SCAN's changes of energy in a larger supercell of 130 atoms", "program": "Our DFT code, after the semilocal runs in VASP 6.6.1, with our own scripts for the search, the relaxations and the size correction", "known_error": "As it's run here, against 18 measured levels of s and p elements on a site (13 in Si or Ge), this method was 0.08 eV off on average, or 9% of the gap (36% at worst), and mostly too high, where guessing mid-gap is 32% off. That passed our mark. The tests of the method as it's run here weren't blind: the calculation, and our rules for which values count, were refined after results on those cases had been seen, though nothing was fitted to them."}, "values": {"host_band_gap_eV": 3.33, "stable_charges": [2, 1, 0], "further_charges_may_be_stable": true, "transition_levels": [{"charges": "+2/+1", "rests_on": "a hydrogen-like model with r²SCAN's band mass", "above_valence_band_eV": 3.33, "below_conduction_band_eV": 0.0, "kind": "shallow donor"}, {"charges": "+1/0", "rests_on": "a hydrogen-like model with r²SCAN's band mass", "above_valence_band_eV": 3.33, "below_conduction_band_eV": 0.0, "kind": "shallow donor"}]}}, "DD-RSH-CAM": {"method": {"name": "DD-RSH-CAM supercell at one k-point, with the atoms relaxed from where r²SCAN left them after a search in PBEsol, and corrected for its size, with r²SCAN's changes of energy in a larger supercell of 130 atoms", "program": "Our DFT code, after the semilocal runs in VASP 6.6.1, with our own scripts for the search, the relaxations and the size correction", "known_error": "As it's run here, against 16 measured levels of s and p elements on a site (13 in Si or Ge), this method was 0.10 eV off on average, or 10% of the gap (42% at worst), and mostly too high, where guessing mid-gap is 31% off. That passed our mark. It gave no value for 2 more. The tests of the method as it's run here weren't blind: the calculation, and our rules for which values count, were refined after results on those cases had been seen, though nothing was fitted to them."}, "values": {"host_band_gap_eV": 4.27, "stable_charges": [2, 0], "further_charges_may_be_stable": true, "transition_levels": [{"charges": "+2/0", "above_valence_band_eV": 4.04, "below_conduction_band_eV": 0.23}]}}}, "agreement": "The functionals r²SCAN, HSE06 and DD-RSH-CAM agree that this defect can turn positive (a donor level), but not on its charges: in r²SCAN and DD-RSH-CAM it is stable at a charge of +2 and 0; in HSE06 at +2, +1 and 0. A level counts here however deep it is, and needn't dope the crystal. Further charges may be stable in each. The one level that can be compared is (+2/0): r²SCAN and DD-RSH-CAM put it 96% and 95% of the way up their gaps, and differ by 1% of the gap. These results aren't independent: the hybrids start from r²SCAN's structures and spins, or from each other's, and try no other charge, and r²SCAN takes HSE06's band edges.", "formation_energy_from_the_elements_in_mid_gap": {"about": "The guest comes from its element at 0 K, and any atom that it replaces returns to its own, so no compound limits their chemical potentials. The Fermi level is in the middle of HSE06's gap, and each method has its own lowest charge there. The elements have r²SCAN's structures and magnetic orders in each method, but for weak moments and moves worth under 0.05 eV, and any change that r²SCAN found in a larger supercell is added in each. Unless it's noted otherwise, the r²SCAN and rev-vdW-DF2 values are VASP's, shifted by our DFT code's difference from it on single points in r²SCAN. The HSE06 value comes from the same code and supercells as its levels, with no dispersion forces. The rev-vdW-DF2 value comes from single points in VASP on r²SCAN's structures and spins, at each charge within 0.5 eV of the lowest in r²SCAN. HSE06's and rev-vdW-DF2's formation energies haven't been checked against measurements. The shift of VASP's values is 0.30 eV downwards.", "r²SCAN": {"program": "VASP, shifted towards our DFT code", "charge": 2, "energy_eV": 5.71}, "HSE06": {"program": "our DFT code", "charge": 2, "energy_eV": 4.93, "by_charge_with_fermi_level_at_valence_band_top_eV": {"+2": 1.6}}, "rev-vdW-DF2": {"program": "VASP, shifted towards our DFT code", "charge": 2, "energy_eV": 5.59}, "agreement": {"on_the_sign": "they agree", "spread_eV": 0.78, "spread_as_percent_of_the_mean_size": 14}}, "explaining_quantities": {"about": "These are for the first supercell, and the charges that came out stable, except those whose energy is only an estimate. Each functional relaxes from the last one's structure, and stops once it's predicted to gain under 8 meV more (16 in r²SCAN, after its first step), so distances may be a few hundredths of an Å off its own minimum, or still the last one's. One k-point can split bonds that should be equal, by as much as 6% for a soft centre in a narrow gap, and so a splitting of that size doesn't show a real distortion. A guest's move off its site may be false too. Orbitals are Kohn–Sham ones at the supercell's one k-point, which misses the band edges, and count from that functional's own valence-band top with no correction for the cell's charge, so they aren't transition levels. The nearest atoms needn't all be bonded.", "host_band_edges_on_r²SCAN's_structure_with_the_mean_potentials_aligned": {"r²SCAN": {"valence_band_top_eV": 0.0, "conduction_band_bottom_eV": 2.24}, "HSE06": {"valence_band_top_eV": -0.7, "conduction_band_bottom_eV": 2.63}}, "r²SCAN": {"moments_and_shares": "within VASP's atomic spheres", "nearest_atoms_of_the_replaced_atom_Å": {"O": [2.76, 2.76, 2.76, 2.76, 2.76, 2.76, 2.76, 2.76, 2.76, 2.76, 2.76, 2.76]}, "by_charge": {"+2": {"nearest_atoms_Å": {"O": [1.28, 1.29, 1.31, 2.98, 3.01, 3.01, 3.12, 3.13], "Ti": [2.61, 2.62, 3.31], "Sr": [2.72]}, "guest_off_its_site_Å": 1.68, "largest_move_of_a_host_atom_Å": 0.86, "the_cell's_moment_μB": 0, "highest_filled_orbital": {"eV": -0.32, "percent_on_the_guest": 0}, "lowest_empty_orbital": {"eV": 2.65, "percent_on_the_guest": 0}}, "0": {"nearest_atoms_Å": {"O": [1.36, 1.37, 2.67, 2.74, 2.79, 3.13, 3.17, 3.31], "Ti": [2.58, 3.05, 3.09], "Sr": [3.09]}, "guest_off_its_site_Å": 1.11, "largest_move_of_a_host_atom_Å": 0.56, "the_cell's_moment_μB": 0, "highest_filled_orbital": {"eV": 0.84, "percent_on_the_guest": 51}, "lowest_empty_orbital": {"eV": 2.64, "percent_on_the_guest": 0}}}}, "HSE06": {"moments_and_shares": "Hirshfeld's and Voronoi's, in our DFT code", "nearest_atoms_of_the_replaced_atom_Å": {"O": [2.76, 2.76, 2.76, 2.76, 2.76, 2.76, 2.76, 2.76, 2.76, 2.76, 2.76, 2.76]}, "by_charge": {"+2": {"nearest_atoms_Å": {"O": [1.27, 1.27, 1.3, 3.0, 3.01, 3.02, 3.11, 3.12], "Ti": [2.62, 2.62, 3.33], "Sr": [2.72]}, "guest_off_its_site_Å": 1.7, "largest_move_of_a_host_atom_Å": 0.87, "the_cell's_moment_μB": 0, "highest_filled_orbital": {"eV": -0.36, "percent_on_the_guest": 0}, "lowest_empty_orbital": {"eV": 3.87, "percent_on_the_guest": 0}}}}, "DD-RSH-CAM": {"moments_and_shares": "Hirshfeld's and Voronoi's, in our DFT code", "nearest_atoms_of_the_replaced_atom_Å": {"O": [2.76, 2.76, 2.76, 2.76, 2.76, 2.76, 2.76, 2.76, 2.76, 2.76, 2.76, 2.76]}, "by_charge": {"+2": {"nearest_atoms_Å": {"O": [1.26, 1.26, 1.29, 3.01, 3.01, 3.02, 3.1, 3.12], "Ti": [2.61, 2.61, 3.35], "Sr": [2.71]}, "guest_off_its_site_Å": 1.72, "largest_move_of_a_host_atom_Å": 0.88, "the_cell's_moment_μB": 0, "highest_filled_orbital": {"eV": -0.35, "percent_on_the_guest": 0}, "lowest_empty_orbital": {"eV": 4.83, "percent_on_the_guest": 0}}, "0": {"nearest_atoms_Å": {"O": [1.33, 1.34, 2.63, 2.77, 2.78, 3.16, 3.18, 3.4], "Ti": [2.54, 3.08, 3.09], "Sr": [3.06]}, "guest_off_its_site_Å": 1.21, "largest_move_of_a_host_atom_Å": 0.51, "the_cell's_moment_μB": 0, "highest_filled_orbital": {"eV": 1.28, "percent_on_the_guest": 62}, "lowest_empty_orbital": {"eV": 4.79, "percent_on_the_guest": 0}}}}}, "structure": {"host": {"relaxed_in": "r²SCAN", "relaxed_by": "our DFT code", "cell": {"a": 3.907}, "sites": [["Sr", "1a", 0, 0, 0], ["Ti", "1b", 0.5, 0.5, 0.5], ["O", "3c", 0, 0.5, 0.5]], "starting_structure": "a measured one from the Crystallography Open Database"}, "defect_in_r²SCAN": {"supercell_vectors_Å": [[3.907, 7.813, 3.907], [3.907, 3.907, -7.813], [-3.907, 7.813, -3.907]], "the_16_nearest_atoms_from_the_guest_by_charge_Å": {"+2": [["O", -0.11, -0.55, -1.15], ["O", -0.12, -0.55, 1.16], ["O", -0.02, 1.31, 0.0], ["Ti", -0.4, 1.48, 2.12], ["Ti", -0.39, 1.47, -2.13], ["Sr", -2.64, -0.65, 0.01], ["O", -0.42, -2.96, 0.0], ["O", 1.59, 1.39, 2.14], ["O", 1.58, 1.4, -2.15], ["O", -2.22, 1.25, 1.8], ["O", -2.23, 1.23, -1.82], ["Ti", -0.41, -2.69, -1.87], ["Ti", -0.38, -2.69, 1.91], ["O", 1.57, -2.6, -1.97], ["O", 1.59, -2.62, 1.95], ["Sr", 1.58, 3.35, -0.05]], "0": [["O", 0.37, -1.16, -0.6], ["O", -1.18, 0.33, -0.6], ["Ti", -1.66, -1.7, -1.03], ["O", -1.74, -1.76, 1.01], ["O", 0.44, 2.46, -1.13], ["O", 2.53, 0.41, -1.11], ["Ti", -1.53, 2.45, -0.99], ["Ti", 2.49, -1.54, -0.99], ["Sr", 0.44, 0.42, -3.03], ["O", -1.48, 2.57, 1.01], ["O", 2.61, -1.5, 1.01], ["O", -1.54, 0.4, 2.9], ["O", 0.42, -1.64, 2.88], ["Ti", 2.3, 2.29, -1.01], ["O", -1.37, -1.41, -2.85], ["O", 2.37, 2.34, 0.99]]}}}, "notes": {"on all the methods": ["The perfect crystal gains by a distortion that a defect or a carrier set off in another calculation, so it is probably unstable at 0 K. These numbers count from the undistorted form, and a state whose cell has taken up that distortion comes out too low.", "Charges from +2 to 0 were calculated, in a supercell of 60 atoms whose images lie 9.6 Å apart. There, at one mean-value k-point, away from Γ, VASP relaxed 42 defect structures with PBEsol, and then, with r²SCAN, the best at each charge that the defect held. A relaxation stops, often at its first step in the second functional, once it is predicted to gain under 4 meV more in the first or 8 meV in the second (16 after its first step), and that gain is counted. One that runs out of steps may have up to 50 meV left. The size correction (after Kumagai and Oba) uses a static permittivity taken as over 200. In our DFT code's perturbation theory with r²SCAN a polar vibration is imaginary, at 91i cm⁻¹, so the crystal has no static permittivity of its own, and that vibration is taken as real and very soft. Of the structures in PBEsol, 24 began from random distortions, at charges of +2 and 0, and one of these came to no usable end. Where PBEsol left other forms near the best there, the lowest few were relaxed in r²SCAN too. Last, five in PBEsol began from the best structure of a nearby charge. That stage found no clearly lower state that is counted.", "No run was made at a negative charge, since the search stops where PBEsol shows no level of the defect's own for more electrons, so such a state isn't ruled out.", "Only the nearest neighbours are listed, so longer bonds may be left out.", "Every value leaves out spin–orbit coupling, which in r²SCAN narrows the host's gap by 0.02 eV (1%).", "The host was relaxed with its symmetry kept. On a coarser k-mesh that both codes took, VASP's gap with the supercell's PAW files differs from our DFT code's in HSE06 by −0.077 eV (−2.3%), and in DD-RSH-CAM by −0.089 eV (−2.1%). The conduction-band bottom is set by our DFT code's gap, so depths below it from VASP's cells would change by as much against VASP's own.", "DD-RSH-CAM's share of exact exchange comes from the electronic permittivity in r²SCAN, and wasn't made self-consistent. Fitted to the screening in the random-phase approximation on r²SCAN's bands, its inverse range is 1.43 Å⁻¹.", "The search can still miss a lower structure. In 91 settled defects of a random sample, twelve further random starting structures at each charge that they held lowered the least energy at some Fermi level by over 0.1 eV in 11, in r²SCAN's first supercell. The median of those falls was 0.4 eV (17% of the gap), and the largest 1.9 eV. Counting unstable charges too, 27 of 424 states fell by over 0.1 eV. This record's values include no such further random structures.", "To scale any error here, 0.1 eV is 3% of this crystal's gap in HSE06. The tests and other runs of ours that the methods' notes cite mostly used earlier builds of the programs."], "on r²SCAN": ["Aligned by the mean electrostatic potential, HSE06's valence-band top lies 0.70 eV below r²SCAN's, and its conduction-band bottom 0.39 eV above r²SCAN's, whose gap is 2.24 eV with the supercell's settings. Unless it is said below, a deep level stays put while those edges move, so its depth changes by that edge's shift.", "With r²SCAN, VASP also relaxed the states that are stable or nearly so in a larger supercell, of 130 atoms whose images lie 12.4 Å apart, and corrected them likewise. That changed their energies by −0.32 eV at +2, −0.18 eV at +1 and −0.15 eV at 0. The results include those changes, while the structures are the first cell's. Any other charge takes the change of the nearest one that was repeated. Counting from the valence-band top, the first cell alone gave (+2/0) at 3.13 eV. A still larger cell might move the formation energy by up to as much again, either way.", "The level (+2/0) takes more than one electron at once (negative U), and there the charge +1 lies 0.12 eV higher by a hydrogen-like estimate.", "At a charge of +2, it has 3 O at 1.28 to 1.31 Å, where Sr had 12 O at 2.76 Å (of which 9 O are now 2.98 to 4.45 Å away), and lies 1.7 Å off the site, and 2 O atoms have moved 0.8 to 0.9 Å towards the defect's site. At a charge of 0, it has 5 O at 1.36 to 2.79 Å, where Sr had 12 O at 2.76 Å (of which 7 O are now 3.13 to 3.97 Å away), and lies 1.1 Å off the site.", "O₂ is taken as no richer than at 1000 K and 1 bar, and all else is at 0 K. With the Fermi level less than 1.18 eV above the valence-band top its energy is below zero, so it would form until it had pushed the Fermi level back.", "The level (+2/0) lies inside r²SCAN's own conduction band, and would leave the gap if it moved with that edge to HSE06's. In such a compound of Ti, HSE06's gap may be too wide as well as too narrow, and the levels' depths err with it. The edges' error also passes into the formation energies of charged states, and of those with a shallow or localised carrier.", "The chemical potentials rest on energies at 0 K in r²SCAN, by our DFT code, of the elements, the host and any competing phases, each relaxed within its symmetry and searched for lower magnetic states in small cells. Those phases were picked from lists of known and predicted crystals by earlier calculations and learned potentials' estimates, so one may have been missed. Unmeasured cells that seem to be only the host with a little of the guest weren't counted."], "on HSE06": ["Our DFT code then relaxed the perfect cell and three of the defect's structures in HSE06, on the same lattice. The perfect cell's atoms hardly moved. The valence-band top is the perfect cell's highest level, moved by HSE06's step from its k-point to the true top, and the gap of 3.3 eV is HSE06's by our DFT code.", "At each structure's end our DFT code searched for a lower electronic state, with the net spin free. The atoms were held in that search, so it can miss a state that is lower only once they have moved. For the states that count it found none more than 0.03 eV lower.", "With r²SCAN, VASP also relaxed the states that are stable or nearly so in a larger supercell, of 130 atoms whose images lie 12.4 Å apart, and corrected them likewise. That changed their energies by −0.32 eV at +2, −0.18 eV at +1 and −0.15 eV at 0. HSE06 wasn't run in that cell, and its energies at those charges are given the same changes. Any other charge takes the change of the nearest one that was repeated.", "As the Fermi level rises through the gap, the defect's charge goes from +2 to +1, then 0. (+2/+1) is shallow: no deeper state of its electron was found, and a hydrogen-like model with a calculated band mass of 0.89 free-electron masses binds it by under 0.01 eV. (+1/0) is shallow: no deeper state of its electron was found, and a hydrogen-like model with a calculated band mass of 0.89 free-electron masses binds it by under 0.01 eV. No negative state was found to be stable in the gap.", "Counting from the valence-band top, the study from r²SCAN's energies, in the same gap, has (+2/0) at 3.21 eV.", "At a charge of +2, it has 3 O at 1.27 to 1.30 Å, where Sr had 12 O at 2.76 Å (of which 9 O are now 3.00 to 4.47 Å away), and lies 1.7 Å off the site, and 2 O atoms have moved 0.8 to 0.9 Å towards the defect's site.", "At a charge of 0 it can rearrange, but the best such structure that was found misses being stable by 0.26 eV where it comes nearest: it has 5 O at 1.34 to 2.79 Å, where Sr had 12 O at 2.76 Å (of which 7 O are now 3.15 to 4.00 Å away), and lies 1.2 Å off the site.", "The defect's own relaxation in HSE06 gained 0.13 eV at +2, 0.09 eV at +1 and 0.11 eV at 0.", "A shallow level's depth isn't the hybrid's own, since the model takes the mass and permittivity that the study in r²SCAN used. In such a compound of Ti, HSE06's gap may be too wide as well as too narrow, and the levels' depths err with it."], "on DD-RSH-CAM": ["Our DFT code then relaxed the perfect cell and three of the defect's structures in DD-RSH-CAM, on the same lattice. The perfect cell's atoms hardly moved. The valence-band top is the perfect cell's highest level, moved by DD-RSH-CAM's step from its k-point to the true top, and the gap of 4.3 eV is DD-RSH-CAM's by our DFT code. DD-RSH-CAM's share of exact exchange falls from 100% at short range to 18% at long range, which is the inverse of the crystal's electronic permittivity, and is half way between at 0.3 Å. Where a band edge is made of d levels whose shell isn't full, DD-RSH-CAM's gap can be far too wide: by 1 to 3 eV in the monoxides from MnO to NiO (Liu et al., 2020, J. Phys.: Condens. Matter 32, 015502). In our tests it is 0.7 eV too wide in TiO₂, whose shell is empty, and in LiCoO₂, whose cobalt has no moment, it is 6.5 eV where HSE06 gives 4.2.", "At each structure's end our DFT code searched for a lower electronic state, with the net spin free. The atoms were held in that search, so it can miss a state that is lower only once they have moved. For the states that count it found none more than 0.03 eV lower.", "With r²SCAN, VASP also relaxed the states that are stable or nearly so in a larger supercell, of 130 atoms whose images lie 12.4 Å apart, and corrected them likewise. That changed their energies by −0.32 eV at +2, −0.18 eV at +1 and −0.15 eV at 0. DD-RSH-CAM wasn't run in that cell, and its energies at those charges are given the same changes. Any other charge takes the change of the nearest one that was repeated.", "As the Fermi level rises through the gap, the defect's charge goes from +2 to 0. (+2/0) lies 4.04 eV above the valence-band top and 0.23 eV below the conduction-band bottom. It takes more than one electron at once (negative U), and there the charge +1 lies 0.23 eV higher by a hydrogen-like estimate. No negative state was found to be stable in the gap.", "Counting from the valence-band top, the study from r²SCAN's energies, in HSE06's gap of 3.3 eV, has (+2/0) at 3.21 eV. That puts (+2/0) 0.12 eV below HSE06's conduction-band bottom.", "At a charge of +2, it has 3 O at 1.26 to 1.29 Å, where Sr had 12 O at 2.76 Å (of which 9 O are now 3.01 to 4.48 Å away), and lies 1.7 Å off the site, and 2 O atoms have moved 0.8 to 0.9 Å towards the defect's site. At a charge of 0, it has 5 O at 1.33 to 2.78 Å, where Sr had 12 O at 2.76 Å (of which 7 O are now 3.16 to 4.02 Å away), and lies 1.2 Å off the site.", "The defect's own relaxation in DD-RSH-CAM gained 0.23 eV at +2, 0.15 eV at +1 and 0.17 eV at 0."]}, "run_times": ["HSE06 single point, with a search for lower states, in our DFT code (60 atoms): 207 s on 8 vCPUs (AMD EPYC).", "HSE06 relaxation, with a search for lower states, in our DFT code, 4 runs (60 atoms): 86 to 735 s each on 8 vCPUs (AMD EPYC, Intel Xeon).", "HSE06 band edges of the host in our DFT code (5 atoms): 6 s on 16 vCPUs (AMD EPYC).", "DD-RSH-CAM single point, with a search for lower states, in our DFT code (60 atoms): 386 s on 8 vCPUs (AMD EPYC).", "DD-RSH-CAM relaxation, with a search for lower states, in our DFT code, 4 runs (60 atoms): 120 to 936 s each on 8 vCPUs (AMD EPYC).", "DD-RSH-CAM band edges of the host in our DFT code (5 atoms): 7 s on 16 vCPUs (AMD EPYC).", "HSE06 single point of a reference in our DFT code, 2 runs (1 to 4 atoms): 17 to 24 s each on 8 vCPUs (AMD EPYC).", "r²SCAN single point, with a search for lower states, in our DFT code, 3 runs (60 atoms): 43 to 146 s each on 8 vCPUs (AMD EPYC, Intel Xeon).", "r²SCAN single point of a reference in our DFT code, 2 runs (1 to 4 atoms): 3 to 4 s each on 8 vCPUs (AMD EPYC)."]}